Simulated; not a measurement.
{"material": "amorphous Hf₆₅Zr₁₉Y₁₁Ti₅ oxide", "nominal_atomic_percent": {"Hf": 22.07, "O": 66.04, "Ti": 1.7, "Y": 3.74, "Zr": 6.45}, "how_its_cells_were_made": "The learned potential PET-MAD-S 1.6 cooled 6 melts of about 100 atoms (starting temperature 4200 to 4500 K) at 92 to 290 K/ps, with its pressure corrected to DFT's, to 45% of their starting temperature, and then to 300 K in a few ps. VASP, in r²SCAN+rVV10 without spin, then relaxed each glass's atoms and volume at 0 K. Springs kept the hot anions from pairing. So fast a quench leaves more disorder than a real glass has, and the composition may really crystallise or unmix.", "cell": "Number 3 of 6. One cell's values scatter about the glass's.", "atoms_in_the_cell": {"Hf": 22, "O": 66, "Ti": 2, "Y": 4, "Zr": 6}, "structure": {"method": "A learned potential's quench, last relaxed in r²SCAN+rVV10 by our DFT code.", "cubic_cell_side_angstrom": 10.649, "positions_angstrom": {"Hf": [[4.54, 0.48, 9.56], [5.18, 9.59, 2.45], [5.41, 8.04, 9.47], [5.5, 3.22, 0.58], [3.73, 5.42, 9.36], [9.61, 2.71, 0.19], [2.59, 8.74, 7.67], [7.87, 4.88, 2.22], [8.08, 8.12, 7.77], [3.05, 5.56, 5.38], [7.87, 1.42, 7.69], [2.25, 8.83, 4.35], [0.36, 5.93, 9.2], [10.12, 10.28, 6.25], [5.06, 3.26, 3.92], [8.86, 7.61, 0.35], [1.64, 1.23, 9.03], [0.27, 3.59, 3.77], [0.17, 0.59, 2.75], [7.87, 1.17, 3.77], [10.28, 3.42, 7.02], [0.99, 6.47, 2.41]], "O": [[0.28, 2.57, 8.71], [4.7, 6.63, 5.52], [0.72, 9.46, 2.01], [1.62, 2.07, 3.13], [0.35, 7.9, 3.93], [5.47, 4.09, 9.29], [3.75, 4.43, 0.66], [3.34, 9.79, 5.9], [1.0, 10.49, 4.7], [8.48, 10.16, 7.66], [7.55, 3.55, 0.41], [7.22, 0.82, 5.65], [9.76, 1.94, 3.94], [9.58, 3.8, 2.07], [7.15, 3.01, 3.48], [6.62, 0.35, 2.41], [3.47, 4.95, 7.41], [5.75, 9.42, 4.4], [1.88, 4.85, 9.71], [7.95, 6.27, 6.49], [9.41, 4.34, 5.15], [2.03, 7.53, 6.09], [0.86, 1.8, 0.54], [1.19, 7.79, 8.86], [8.13, 3.61, 7.56], [2.47, 10.07, 9.74], [6.51, 6.59, 8.59], [9.4, 6.57, 2.44], [3.92, 4.9, 3.57], [9.56, 1.53, 6.6], [9.88, 8.36, 6.76], [6.48, 8.61, 6.64], [2.44, 7.23, 1.1], [3.12, 1.55, 7.72], [7.39, 8.74, 9.71], [3.7, 7.31, 8.58], [4.3, 2.38, 2.18], [9.02, 6.75, 9.04], [3.32, 1.97, 10.24], [9.61, 4.47, 9.82], [9.3, 10.2, 3.98], [7.58, 6.05, 0.53], [5.5, 7.58, 2.71], [3.37, 9.9, 3.05], [0.13, 6.87, 0.45], [8.56, 1.5, 9.59], [4.85, 6.64, 0.08], [1.39, 4.52, 2.07], [6.04, 3.85, 5.75], [0.23, 5.33, 7.29], [0.96, 2.94, 5.67], [4.73, 1.42, 5.07], [5.98, 1.37, 10.56], [7.19, 5.63, 4.06], [5.82, 1.18, 7.89], [5.1, 9.59, 0.28], [1.06, 10.48, 7.5], [9.16, 1.08, 1.62], [3.46, 3.48, 5.36], [8.12, 8.83, 1.79], [4.58, 9.6, 8.18], [1.07, 5.4, 4.4], [2.78, 7.05, 3.5], [8.36, 7.88, 4.61], [9.96, 9.27, 10.41], [5.83, 4.63, 2.04]], "Ti": [[9.25, 8.44, 3.25], [7.64, 4.72, 5.63]], "Y": [[2.52, 1.39, 5.41], [7.73, 10.62, 0.39], [10.23, 6.58, 5.6], [4.66, 3.13, 7.22]], "Zr": [[7.61, 5.04, 9.34], [5.41, 10.4, 6.17], [2.47, 2.93, 1.34], [4.18, 6.2, 2.0], [1.21, 8.74, 0.11], [6.3, 7.47, 4.83]]}}, "density": {"method": "The volume that VASP's r²SCAN+rVV10 gave after the learned potential's quench.", "known_error": "It was 4% from the measured density (root mean square) in 45 oxide glasses and dense films.", "g_per_cm3": 8.22}, "thermal_conductivity": {"method": "Calculated by the harmonic theory of Allen and Feldman, in r²SCAN+rVV10 without spin, by our plane-wave PAW DFT code. That relaxed the cell's atoms again at its volume, to 0.003 eV/Å, and found its force constants by perturbation theory, at 500 eV and Γ. They were interpolated to 4×4×4 wavevectors, with the long-ranged forces of the Born charges. A mode's diffusivity sums its couplings to the others by the heat flux, and we gave that sum's delta function a Gaussian's standard deviation of 1.1 meV, which is four spacings of the lower half of the modes. The modes have Bose–Einstein statistics, and the structure is frozen at every temperature. Anharmonicity, the long free paths of sound waves, any electrons' heat and a film's interfaces are left out.", "known_error": "It usually reads low, and it failed its check on films. For about 55 bulk oxide glasses at room temperature, it gave a median 0.8 of the measured value, and 0.65 to 1.1 for eight in ten. About a quarter of those were measured as diffusivities, which we multiplied by our own heat capacities. For 19 oxide and nitride films the median was 0.8 too, but that range was 0.5 to 1.6, and it predicted the changes between one laboratory's films no better than assuming none. In–Zn and In–Ga–Zn oxides read 0.45 to 0.75, and no oxide of Hf or Zr could be checked. Other temperatures are nearly unchecked, and the cold values can be much lower still, as Si₃N₄'s was at 100 K.", "at_300_k_w_per_m_k": 0.92, "along_x_y_and_z_at_300_k_w_per_m_k": [0.932, 0.949, 0.879], "by_temperature_w_per_m_k": {"100 K": 0.44, "150 K": 0.619, "200 K": 0.754, "250 K": 0.851, "300 K": 0.92, "400 K": 1.01, "500 K": 1.05, "600 K": 1.08}}, "dielectric_response": {"method": "Perturbation theory in r²SCAN+rVV10 by our DFT code, on a shifted 2×2×2 mesh, with the ions' part from the harmonic modes at Γ. One soft mode can dominate that part in a cell.", "known_error": "These weren't themselves checked against measurements. In 356 oxide cells both constants were a median 2% above those of a method in VASP, whose static constant erred by about 25% against measured oxides. That one was 1.6 to 1.8 times too high for five of nine films with much La or Zr, and only 0.4 to 0.6 of the four highest measured constants, those of Nb₂O₅, SrTa₂O₆, LaLuO₃ and a bismuth borate.", "electronic_dielectric_constant": 4.57, "static_dielectric_constant": 23.2, "mean_born_charges_e": {"Hf": 5.05, "O": -2.54, "Ti": 4.55, "Y": 3.98, "Zr": 5.2}}, "notes_on_the_results": {"remarks": ["1 of the 6 melts showed Bragg peaks at first, and ended amorphous only when cooled again, faster."]}, "run_times": ["r²SCAN+rVV10 relaxation, perturbation theory with a field and Allen–Feldman sums in our DFT code (100 atoms): 752 s on 16 vCPUs (AMD EPYC)."]}